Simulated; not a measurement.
{"formula": "AgSbSeS", "space_group": "R3m", "property": "band gap under pressure", "method": {"name": "r²SCAN+rVV10, from cells of slightly less and more volume with the shape and atoms relaxed, at 0 K", "program": "dft", "known_error": "In our tests of r²SCAN on nine mostly stiff crystals without moments, the gap's dE/d ln V was on average 1.0 eV from the measured one and its dE/dP 7 meV per GPa, though a soft crystal's error per GPa can be many times that."}, "notes": ["The slopes leave out spin–orbit coupling, which can change them.", "The remaining notes are on the crystal's structure and ground state.", "r²SCAN+rVV10 puts Cu's and Ag's filled d levels too high, so such a compound's gap is typically 0.6 to 1.1 eV too narrow, and can close.", "With spin–orbit coupling a gap in r²SCAN+rVV10 is usually too narrow, so it needn't be nearer the real one than the gap without."], "caution": "Some of these results are doubtful; see the notes after them.", "values": {"gap_slope_with_pressure_meV_per_GPa": -19.6, "gap_slope_with_log_volume_eV": 0.69, "least_direct_gap_slope_with_log_volume_eV": 2.26, "hydrostatic_bulk_modulus_GPa": 35.2}, "structure": {"cell": {"a": 4.585, "c": 17.434}, "sites": [["Ag", "3a", 0, 0, 0], ["Sb", "3a", 0, 0, 0.4993], ["Se", "3a", 0, 0, 0.3542], ["S", "3a", 0, 0, 0.8477]], "relaxed_in": "r²SCAN+rVV10", "starting_structure": "a calculated one from the Alexandria database"}, "ground_state": {"method": "r²SCAN+rVV10", "program": "dft", "energy_above_hull_meV_per_atom": 124, "band_gap_eV": 1.32, "band_gap_with_spin_orbit_eV": 1.17, "magnetic_order": "none"}, "notes_on_the_results": {"notes": ["With 2% less and more volume (steps of 0.02 in ln V), and the shape and atoms relaxed, the pressure changes by +0.72 and −0.69 GPa, which is a bulk modulus of 35.2 GPa. Each 1% of volume changes a by 0.16% and c by 0.68%.", "The r²SCAN+rVV10 gap changes by −16 meV when squeezed and by +12 meV when stretched, so dE/d ln V is 0.69 eV and dE/dP is −19.6 meV per GPa.", "The least direct gap changes by −46 meV when squeezed and by +45 meV when stretched, so its dE/d ln V is 2.26 eV and its dE/dP is −64.2 meV per GPa.", "Its elastic constants didn't settle whether the structure is mechanically stable, and these results are for it with its symmetry kept.", "A slope of under 1 eV in the volume is within the method's error, so even its sign is unsure.", "The remaining notes are on the crystal's structure and ground state.", "Another structure of this formula, one from the Materials Project in space group P4/mmm, lies 33 meV per atom below the crystal."]}, "run_times": {"this_property": ["r²SCAN+rVV10 relaxation in a fixed cell, 5 runs (4 atoms, 432 k-points): from 15 s (3 steps) to 21 s (4 steps) on 4 vCPUs, summing to 89 s.", "r²SCAN+rVV10 single point with band energies, 3 runs (4 atoms, 108 k-points): from 8 s (bands at 42 k-points) to 8 s (bands at 43 k-points) on 4 vCPUs (AMD EPYC), summing to 24 s.", "Together these used 7.5 vCPU-minutes."]}}